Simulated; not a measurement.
{"formula": "Mn4Sb3Te", "space_group": "P-6m2", "property": "magnetocrystalline anisotropy and orbital moments", "method": {"name": "r²SCAN with spin–orbit coupling, in the projected form, by second variation, summed by tetrahedra", "program": "dft", "known_error": "On 20 ferromagnetic metals in our tests, given their measured structures and orders, it had the measured easy direction for 16 and the anisotropy constant within a factor of two for 10, but another order can reverse its sign. r²SCAN has no unique form for spins that can tilt. On 60 random magnets with small cells, in the DFT code but with smearing, older PAW data and coarser k-meshes, the spin–orbit part in its multicollinear form, which we trust less, differed from the projected form's by a median of 21%, and had the other sign for 6. In the projected form, second variation came within 10% of self-consistent runs for 56 of the 58 of those that had both."}, "notes": ["These values belong to the calculated collinear order, which may well not be the real one, and another order would have others.", "The anisotropy is for 0 K, and includes the dipolar energy. We haven't tested the orbital moments against measurements.", "The remaining notes are on the crystal's structure and ground state.", "r²SCAN can give a metal moments that are too large, or that the real one lacks, and can choose the wrong order.", "r²SCAN's large moments on Mn made several metals' volumes over 5% too large in our tests."], "caution": "The crystal's structure or ground state is in some doubt; see the notes after the results.", "structure": {"cell": {"a": 4.143, "c": 12.137}, "sites": [["Mn", "2g", 0, 0, 0.1209], ["Mn", "2g", 0, 0, 0.3679], ["Sb", "1c", "1/3", "2/3", 0], ["Sb", "2i", "2/3", "1/3", 0.2359], ["Te", "1d", "1/3", "2/3", 0.5]], "relaxed_in": "r²SCAN", "starting_structure": "a calculated one, made by putting other elements into a structure from the Materials Project or the Crystallography Open Database and relaxing it with the learned potential PET-OMat"}, "values": {"anisotropy_constant_MJ_per_m3": -1.17, "anisotropy_energy_meV_per_magnetic_atom": -0.33, "easy_plane_at_right_angles_to": "c", "direction_is_clear_of_the_k_point_error": true, "orbital_moments_μB": {"spins along c": {"Mn1": 0.027, "Mn2": 0.027, "Sb1": 0.021, "Sb2": 0.023}, "spins along a": {"Mn1": 0.04, "Mn2": 0.036, "Sb1": 0.013, "Sb2": 0.028}}}, "ground_state": {"method": "r²SCAN", "program": "dft", "energy_above_hull_meV_per_atom": 49, "magnetic_order": "antiferromagnetic", "kind_of_order_is_decided_in_this_method": false}, "notes_on_the_results": {"notes": ["In the calculated order, spins are parallel out to 3.00 Å, and opposed in all of the Mn2–Mn2 pairs at 3.21 Å and in none of the Mn1–Mn1 pairs at 4.14 Å. An element's sites are numbered as they come in the structure. The real crystal's pattern can be another.", "Spin–orbit coupling is added to the collinear state by second variation. In r²SCAN the spin moments within atomic spheres are Mn1 ±3.90, Mn2 ±4.23, Sb1 ±0.19, Sb2 ±0.13 μB.", "The spins lie in the plane at right angles to c. Along c they cost 0.328 meV per magnetic atom more, so K = −1.17 MJ/m³, to within about 0.08 from the k-points and how they are summed.", "In meV per magnetic atom, the energy along a less that along c is made of −0.272 from spin–orbit coupling in second variation with smearing, +0.022 from removing the smearing and −0.078 from the dipolar fields between the atoms (without a sample's shape). Half the change in each element's spin–orbit energy is Mn −0.084, Sb −0.090, Te −0.048. That splits what two elements cause together equally between them, and would add up to the first part if second order were exact.", "Orbital moments are means over a site's atoms, projected on orthogonalised (Löwdin) atomic orbitals, in second variation, and positive where parallel to the atom's spin.", "The dipolar part is summed over the spin density of the run without spin–orbit coupling. It leaves out each atom's field on itself, taking an atom to be all the points that lie nearest to it. With touching spheres as the atoms, it would be −0.080 meV per magnetic atom, in place of −0.078.", "In its projected form, r²SCAN sees the spin density only along the direction that is being tested, so a tilt of the spins away from that direction has no exchange field.", "The finest k-mesh has 1,296 points. The directions' energies are summed on it by tetrahedra, which have no smearing but converge more slowly with the k-mesh. The density, the spin and orbital moments and the elements' shares have a Gaussian smearing of 0.1 eV. The PAW data and the cutoff, of 528 eV, are the defaults of the DFT code.", "The remaining notes are on the crystal's structure and ground state.", "The magnetic order is undecided, since the lowest states are too close to rank with confidence."]}, "run_times": {"this_property": ["r²SCAN single point (16 atoms, 162 k-points, spin-polarised): 76 s on 8 vCPUs (Intel Xeon).", "NumPy and SciPy, dipolar sum over the spin density: 10 s on 8 vCPUs (Intel Xeon).", "r²SCAN single point with force-theorem magnetic anisotropy, continued from the converged state, 2 runs (16 atoms, 162 k-points, spin-polarised): 4.5 min and 8.6 min (1,296-point k-mesh for the non-self-consistent bands) on 8 vCPUs (Intel Xeon).", "Together these used 1.9 vCPU-hours."]}}